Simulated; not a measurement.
{"formula": "C8H8O2", "space_group": "P2_1/c", "property": "point defect", "of": {"defect": "Cl on O's site", "site": ["O", "4e", 0.1147, 0.0512, 0.872]}, "method": {"name": "HSE06 supercell at one k-point, with the atoms held where r²SCAN+rVV10 left them after a search in PBEsol, and corrected for its size", "program": "VASP 6.6.1, with our DFT code for the band gap and the permittivities, and pydefect 0.10.1 for the correction"}, "notes": ["Charges from +1 to −1 were calculated, in a supercell of 144 atoms whose images lie 11.1 Å apart. There, at one mean-value k-point, away from Γ, VASP relaxed eleven defect structures with PBEsol, and then, with r²SCAN+rVV10, the best at each charge that the defect held. A relaxation stops, often at its first step in the second functional, once it is predicted to gain under 4 meV more in the first or 8 meV in the second, and that gain is counted. One that runs out of steps may have up to 50 meV left. The size correction (after Kumagai and Oba) uses a static permittivity of 2.7 to 4.7 by axis. Of two sites it is on the one that is lowest at a charge of +1, by 0.34 eV in PBEsol. Its other charges were started only there, and on another site its levels may differ.", "Only the nearest neighbours are listed, so longer bonds may be left out.", "The remaining notes are on the crystal's structure and ground state.", "In a crystal of molecules, the gap in r²SCAN+rVV10 was typically 35 to 45% narrower than by G₀W₀ in our tests."], "caution": "Some of these results are doubtful; see the notes after them.", "structure": {"cell": {"a": 7.35, "b": 8.375, "c": 10.634, "beta": 93.59}, "sites": [["C", "4e", 0.1128, 0.1724, 0.3382], ["C", "4e", 0.1567, 0.0202, 0.3786], ["C", "4e", 0.1624, 0.1965, 0.9147], ["C", "4e", 0.2496, 0.5066, 0.996], ["C", "4e", 0.2574, 0.2208, 0.0315], ["C", "4e", 0.2855, 0.6715, 0.0369], ["C", "4e", 0.2988, 0.1256, 0.5715], ["C", "4e", 0.3763, 0.7026, 0.1647], ["H", "4e", 0.0399, 0.1925, 0.2479], ["H", "4e", 0.1162, 0.581, 0.8201], ["H", "4e", 0.1652, 0.5343, 0.4275], ["H", "4e", 0.2953, 0.1187, 0.0902], ["H", "4e", 0.2977, 0.6513, 0.2387], ["H", "4e", 0.3692, 0.1085, 0.6631], ["H", "4e", 0.3891, 0.6691, 0.6791], ["H", "4e", 0.5117, 0.6478, 0.1725], ["O", "4e", 0.1147, 0.0512, 0.872], ["O", "4e", 0.24, 0.7164, 0.4665]], "relaxed_in": "r²SCAN+rVV10", "starting_structure": "a measured one from the Crystallography Open Database"}, "values": {"host_band_gap_eV": 3.69, "stable_charges": [1, 0], "transition_levels": [{"charges": "+1/0", "above_valence_band_eV": 2.15, "below_conduction_band_eV": 1.54}]}, "ground_state": {"method": "r²SCAN+rVV10", "program": "our DFT code", "energy_above_hull_meV_per_atom": 169, "magnetic_order": "none"}, "notes_on_the_results": {"notes": ["VASP then ran HSE06 on two of the defect's structures and on the perfect cell, with the atoms held. Those are the states that were stable in r²SCAN or might become so, and the hybrid hasn't tested any other charge. The valence-band top is the perfect cell's highest level, moved by r²SCAN's step from its k-point to the true top, and the gap of 3.7 eV is HSE06's by our DFT code.", "As the Fermi level rises through the gap, the defect's charge goes from +1 to 0. (+1/0) lies 2.15 eV above the valence-band top and 1.54 eV below the conduction-band bottom. No negative state was found to be stable in the gap.", "Counting from the valence-band top, the study from r²SCAN+rVV10's energies, in the same gap, has (+1/0) at 2.06 eV.", "At a charge of +1, it has 1 C at 1.72 Å, where O had 1 H at 0.99 Å and 1 C at 1.34 Å (of which 1 H is now 2.40 Å away), and one H atom has moved 1.4 Å away from the defect's site. At a charge of 0, with one unpaired electron and 32% of the atoms' spin on one C, it has 1 C at 1.71 Å, where O had 1 H at 0.99 Å and 1 C at 1.34 Å (of which 1 H is now 2.45 Å away), and one H atom has moved 1.3 Å away from the defect's site.", "At a charge of −1 at least one starting structure didn't settle, or rearranged the whole cell, and is left out. At a charge of −1 the extra electrons spread widely from each of the search's usual starting structures that settled in PBEsol, whose conduction band lies too low. So three distorted starting structures were relaxed again at a k-point where that band lies 0.11 eV higher. None gave a settled structure with those electrons localised in the gap. A DX centre isn't ruled out.", "HSE06 often makes so wide a gap too narrow, by a few tenths of an eV or, in the widest, by over 2 eV, so levels may lie further from one edge or both than is given, and one just inside the true gap may be missed.", "The remaining notes are on the crystal's structure and ground state.", "Its volume ends 5% smaller than in the measured structure from which it began. The calculation leaves out thermal and zero-point expansion."], "on_the_method": {"known_error": "Twenty donors' levels were 0.13 eV from measured ones on average, but the eight deeper than 0.1 eV were 0.3 off and the worst 1.2."}}, "run_times": {"this_property": ["Our DFT code, r²SCAN single point, 2 runs (72 atoms): 7 s (18 k-points) and 13 s (60 k-points) on 16 vCPUs (AMD EPYC).", "Our DFT code, r²SCAN single point with band energies, 3 runs (72 atoms): from 7 s (36 k-points, bands at 4 k-points) to 21 s (18 k-points, bands at 68 k-points) on 16 vCPUs (AMD EPYC), summing to 36 s.", "Our DFT code, HSE06 single point (72 atoms, 18 k-points): 1.9 min on 32 vCPUs (AMD EPYC).", "Our DFT code, r²SCAN DFPT Γ-point phonons, permittivity and Born charges with their ground state (72 atoms, 24 k-points, further k-points of its own for the field's response): 3.5 min on 16 vCPUs (AMD EPYC).", "pydefect, finite-size charge corrections, 13 runs: 2 to 3 s each on 4 vCPUs (AMD EPYC), summing to 32 s.", "Its runs, timed or not, include those on the perfect crystal, and the semilocal search for the defect's structures."]}}